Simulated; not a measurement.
{"material": "BaSn₀.₂₅Ge₀.₇₅O₃/La₀.₅Y₀.₅ScO₃ on La₀.₅Y₀.₅ScO₃(001)", "family": "junctions of perovskite oxides", "design": {"substrate": "La0.5Y0.5ScO3", "face": "001", "first": "BaSn0.25Ge0.75O3", "second": "La0.5Y0.5ScO3"}, "junction": "BaSn₀.₂₅Ge₀.₇₅O₃/La₀.₅Y₀.₅ScO₃ on La₀.₅Y₀.₅ScO₃(001)", "structure": "perovskite", "substrate": "La₀.₅Y₀.₅ScO₃", "face": "(001)", "method": {"program": "dft", "version": "0.2.0 for most permittivities and relaxations of superlattices", "settings": "PAW at 520 eV. Each layer is relaxed in r²SCAN as a strained bulk crystal. Its band edges are those of a dielectric-dependent hybrid, which is PBE0 with its share of exact exchange set once to the inverse of the layer's electronic permittivity in r²SCAN. r²SCAN adds the shifts from a finer k-mesh and from spin–orbit coupling. The potentials at the atoms of an r²SCAN superlattice line up the two layers, whose middles are held while the interfaces relax, and the barriers are the mean of its two interfaces'."}, "check_against_measurements": {"summary": "The barrier for holes was compared with five measured junctions (Schafranek et al., 2011; Treske et al., 2015; Baniecki et al., 2017; Kim et al., 2019; Hoffmann et al., 2026), which are too few for a verdict. Two of the five are photoemission values that their authors think 0.3 and 0.4 eV too small, and two more junctions were left out since laboratories disagree. Its mean error was 0.58 eV in a value, more than the measured values' mean size of 0.34 eV, and 0.43 eV in a change between two junctions, which beats predicting no change (0.73 eV) only through one of the five. Two barriers calculated as 1.1 eV were measured as 0.16 and 0.30 eV, and one calculated as −0.54 eV as 0.15 eV. HSE06, which hadn't been chosen beforehand, did better on the same five, with 0.37 eV in a value and 0.16 eV in a change. The barrier for electrons did worse than predicting no change, with a mean error of 1.2 eV on six junctions, whose values were derived from valence offsets and gaps, or from tunnelling fits that their authors call underestimates (Kim et al., 2017 and 2019; Cho et al., 2021). Alloys and the gaps are unchecked.", "properties": {"barrier for holes": {"bar": "missed, with too few cases, an error in a change of 0.43 eV, against a bar of 0.35 and 0.73 for predicting no change, and an error in a value of 0.58 eV, against a bar of 0.17", "least_change_taken_as_resolved": "0.75 eV"}}, "failed": {"barrier for electrons": "an error in a change of 0.83 eV, against a bar of 0.13 and 0.27 for predicting no change"}}, "warnings": "An alloy is one small ordered cell, the interfaces are undoped, and the atoms don't vibrate. Whether a layer could be grown, or would relax its strain, separate or take another structure, is untested. Each bulk layer keeps a centre of inversion, so a ferroelectric is calculated unpolarised. The superlattice's free planes can polarise. In five junctions with a titanate, barring their moves in the plane changed the r²SCAN line-up by up to 0.05 eV. Relaxed in the DFT code's r²SCAN, eleven alloys' lattice constants lay from 0.1% below to 0.8% above the interpolated ones, so an alloy's strains can be out by that much. Two B cations in equal amounts are in rock-salt order, whose gap may be far from a random alloy's. The layers share an AO plane at one interface and a BO₂ plane at the other, and the barriers are the mean of the two. Those planes leave no charge even where the cations' valences differ, so any electron gas is left out.", "definitions": "The barrier for electrons is the second layer's conduction edge less the first's, and that for holes is the first's valence edge less the second's. Of the four methods, the last is the result, and the only one that the check against measurements speaks of. The substrate only sets the lattice in the plane. Strain is positive under tension, against a lattice that in an alloy is interpolated linearly between calculated ones.", "barriers_from_the_first_layer_into_the_second_eV": {"r²SCAN": {"electrons": 4.132, "holes": -0.012}, "HSE06": {"electrons": 4.595, "holes": -0.161}, "dielectric-dependent hybrid": {"electrons": 4.702, "holes": 0.043}, "that hybrid with spin–orbit coupling": {"electrons": 4.704, "holes": 0.027}}, "calculated_alignment": "between straddling and staggered, as one barrier is under 0.1 eV", "layers": [{"material": "BaSn₀.₂₅Ge₀.₇₅O₃", "is_an_ordered_model_of_an_alloy": true, "strains_along_the_cell_vectors_in_the_plane_percent": [0.66, 0.66], "principal_strains_in_the_plane_percent": [0.66, 0.66], "strain_along_the_growth_percent": -0.35, "mean_bonds_A": {"Sn–O": 2.078, "Ge–O": 1.963}, "mean_B_O_B_angles_degrees": {"in the plane": 180.0, "across the plane": 180.0}, "electronic_permittivity_r2scan": 5.17, "share_of_exact_exchange": 0.193, "orbitals_of_the_edges_r2scan": {"valence": {"O 2p": 0.999}, "conduction": {"O 2s": 0.223, "O 2p": 0.095, "Sn 5s": 0.202, "Ge 4s": 0.459, "Ba 6s": 0.017}}, "gap_eV": {"r²SCAN": 0.442, "HSE06": 1.428, "dielectric-dependent hybrid": 1.58, "that hybrid with spin–orbit coupling": 1.583}, "structure_before_relaxing_A": {"symbols": ["O", "O", "O", "O", "O", "O", "O", "O", "O", "O", "O", "O", "Sn", "Ge", "Ge", "Ge", "Ba", "Ba", "Ba", "Ba"], "cell": [[5.653, 0.0, 0.0], [0.0, 5.653, 0.0], [0.0, 0.0, 7.911766]], "positions": [[1.271925, 1.554575, -0.197775], [4.098425, 1.271925, 0.197775], [1.554575, 4.381075, -0.197775], [4.381075, 4.098425, 0.197775], [0.282678, 0.0, 1.977941], [2.543822, 2.8265, 1.977941], [1.554575, 1.271925, 4.153658], [4.381075, 1.554575, 3.758108], [1.271925, 4.098425, 4.153658], [4.098425, 4.381075, 3.758108], [-0.282678, 0.0, 5.933824], [3.109178, 2.8265, 5.933824], [0.0, 0.0, 0.0], [2.8265, 2.8265, 0.0], [0.0, 0.0, 3.955883], [2.8265, 2.8265, 3.955883], [2.8265, 0.0, 1.977941], [0.0, 2.8265, 1.977941], [2.8265, 0.0, 5.933824], [0.0, 2.8265, 5.933824]]}, "structure_after_relaxing_A": {"symbols": ["O", "O", "O", "O", "O", "O", "O", "O", "O", "O", "O", "O", "Sn", "Ge", "Ge", "Ge", "Ba", "Ba", "Ba", "Ba"], "cell": [[5.653, 0.0, 0.0], [0.0, 5.653, 0.0], [-3e-06, 3.1e-05, 7.914901]], "positions": [[1.472397, 1.472413, 7.914905], [4.176097, 1.476921, 1e-06], [1.4769, 4.17611, 7.9149], [4.1806, 4.180618, -4e-06], [-6e-06, 7e-06, 2.062397], [2.826503, 2.826509, 2.030046], [1.488069, 1.488089, 3.957446], [4.321614, 1.331399, 3.957451], [1.331384, 4.321632, 3.95745], [4.164928, 4.164942, 3.957455], [5.653003, 2.4e-05, 5.852504], [2.826494, 2.826522, 5.884855], [0.0, 0.0, 0.0], [2.8265, 2.8265, 0.0], [-1e-06, 1.5e-05, 3.957451], [2.826499, 2.826515, 3.957451], [2.826485, 1e-06, 2.024033], [4e-06, 2.826516, 2.024029], [2.826512, 3e-05, 5.890868], [-6e-06, 2.826515, 5.890872]]}}, {"material": "La₀.₅Y₀.₅ScO₃", "is_an_ordered_model_of_an_alloy": true, "strains_along_the_cell_vectors_in_the_plane_percent": [0.0, 0.0], "principal_strains_in_the_plane_percent": [0.0, 0.0], "strain_along_the_growth_percent": 0.28, "mean_bonds_A": {"Sc–O": 2.104}, "mean_B_O_B_angles_degrees": {"in the plane": 145.0, "across the plane": 142.2}, "electronic_permittivity_r2scan": 4.5, "share_of_exact_exchange": 0.222, "orbitals_of_the_edges_r2scan": {"valence": {"O 2p": 0.952, "La 5p": 0.012, "La 5d": 0.012, "Y 4d": 0.015}, "conduction": {"O 2p": 0.038, "Sc 3d": 0.688, "La 5d": 0.098, "La 4f": 0.153, "Y 4d": 0.023}}, "gap_eV": {"r²SCAN": 4.562, "HSE06": 5.861, "dielectric-dependent hybrid": 6.325, "that hybrid with spin–orbit coupling": 6.313}, "structure_before_relaxing_A": {"symbols": ["O", "O", "O", "O", "O", "O", "O", "O", "O", "O", "O", "O", "Sc", "Sc", "Sc", "Sc", "La", "Y", "La", "Y"], "cell": [[5.653, 0.0, 0.0], [0.0, 5.653, 0.0], [0.0, 0.0, 7.995]], "positions": [[1.271925, 1.554575, -0.199864], [4.098425, 1.271925, 0.199864], [1.554575, 4.381075, -0.199864], [4.381075, 4.098425, 0.199864], [0.282666, 0.0, 1.99875], [2.543834, 2.8265, 1.99875], [1.271925, 1.554575, 4.197364], [4.098425, 1.271925, 3.797636], [1.554575, 4.381075, 4.197364], [4.381075, 4.098425, 3.797636], [-0.282666, 0.0, 5.99625], [3.109166, 2.8265, 5.99625], [0.0, 0.0, 0.0], [2.8265, 2.8265, 0.0], [0.0, 0.0, 3.9975], [2.8265, 2.8265, 3.9975], [2.8265, 0.0, 1.99875], [0.0, 2.8265, 1.99875], [2.8265, 0.0, 5.99625], [0.0, 2.8265, 5.99625]]}, "structure_after_relaxing_A": {"symbols": ["O", "O", "O", "O", "O", "O", "O", "O", "O", "O", "O", "O", "Sc", "Sc", "Sc", "Sc", "La", "Y", "La", "Y"], "cell": [[5.653, 0.0, 0.0], [0.0, 5.653, 0.0], [0.0, 0.0, 8.017185]], "positions": [[1.106468, 1.728675, 7.497198], [3.967529, 1.140489, 0.43482], [1.685471, 4.512511, 7.582365], [4.546532, 3.924325, 0.519987], [0.558162, 0.320063, 2.004296], [2.11517, 2.987919, 2.004296], [1.106468, 1.728675, 4.52858], [3.967529, 1.140489, 3.573772], [1.685471, 4.512511, 4.443413], [4.546532, 3.924325, 3.488605], [5.094838, -0.320063, 6.012889], [3.53783, 2.665081, 6.012889], [-0.0, -0.0, 0.0], [2.8265, 2.8265, 0.0], [-0.0, -0.0, 4.008592], [2.8265, 2.8265, 4.008592], [2.876827, -0.260937, 2.004296], [-0.089984, 2.540312, 2.004296], [2.776173, 0.260937, 6.012889], [0.089984, 3.112688, 6.012889]]}}], "superlattice": {"thicknesses_A": {"BaSn₀.₂₅Ge₀.₇₅O₃": 21.8, "La₀.₅Y₀.₅ScO₃": 26.1}, "atoms_held": [1, 3, 6, 8, 11, 14, 17, 20, 23, 26, 29, 31, 34, 36, 39, 42, 45, 48, 51, 53, 56, 59, 63, 66, 70, 73, 76, 79, 82, 85, 89, 92, 95, 98, 102, 105, 108, 111, 115, 118], "structure_before_relaxing_A": {"symbols": ["O", "O", "O", "O", "O", "O", "O", "O", "O", "O", "O", "O", "O", "O", "O", "O", "O", "O", "O", "O", "O", "O", "O", "O", "O", "O", "O", "O", "O", "O", "O", "O", "O", "Sn", "Sn", "Sn", "Ge", "Ge", "Ge", "Ge", "Ge", "Ge", "Ge", "Ge", "Ba", "Ba", "Ba", "Ba", "Ba", "Ba", "Ba", "Ba", "Ba", "Ba", "Ba", "O", "O", "O", "O", "O", "O", "O", "O", "O", "O", "O", "O", "O", "O", "O", "O", "O", "O", "O", "O", "O", "O", "O", "O", "O", "O", "O", "O", "O", "O", "O", "O", "O", "O", "O", "O", "O", "O", "O", "Sc", "Sc", "Sc", "Sc", "Sc", "Sc", "Sc", "Sc", "Sc", "Sc", "Sc", "Sc", "Sc", "La", "La", "La", "Y", "Y", "Y", "La", "La", "La", "La", "Y", "Y", "Y"], "cell": [[5.653, 0.0, 0.0], [0.0, 5.653, 0.0], [-8e-06, 8.5e-05, 47.821829]], "positions": [[1.4724, 1.472382, 4e-06], [1.472397, 1.472413, 7.914905], [1.472394, 1.472444, 15.829806], [4.176094, 1.476952, 7.914902], [4.176091, 1.476983, 15.829803], [1.476903, 4.176079, -1e-06], [1.4769, 4.17611, 7.9149], [1.476897, 4.176141, 15.829801], [4.180597, 4.180649, 7.914897], [4.180594, 4.18068, 15.829798], [5.652994, 7e-06, 2.062397], [5.652991, 3.8e-05, 9.977298], [5.652988, 6.9e-05, 17.892199], [2.826503, 2.826509, 2.030046], [2.8265, 2.82654, 9.944947], [2.826497, 2.826571, 17.859848], [1.488069, 1.488089, 3.957446], [1.488066, 1.48812, 11.872347], [1.488063, 1.488151, 19.787248], [4.321614, 1.331399, 3.957451], [4.321611, 1.33143, 11.872352], [4.321608, 1.331461, 19.787253], [1.331384, 4.321632, 3.95745], [1.331381, 4.321663, 11.872351], [1.331378, 4.321694, 19.787252], [4.164928, 4.164942, 3.957455], [4.164925, 4.164973, 11.872356], [4.164922, 4.165004, 19.787257], [3e-06, 2.4e-05, 5.852504], [-0.0, 5.5e-05, 13.767405], [2.826494, 2.826522, 5.884855], [2.826491, 2.826553, 13.799756], [2.826488, 2.826584, 21.714657], [-0.0, 0.0, -0.0], [5.652997, 3.1e-05, 7.914901], [5.652994, 6.2e-05, 15.829802], [2.826497, 2.826531, 7.914901], [2.826494, 2.826562, 15.829802], [-1e-06, 1.5e-05, 3.957451], [5.652996, 4.6e-05, 11.872352], [5.652993, 7.7e-05, 19.787253], [2.826499, 2.826515, 3.957451], [2.826496, 2.826546, 11.872352], [2.826493, 2.826577, 19.787253], [2.826485, 5.653001, 2.024033], [2.826482, 3.2e-05, 9.938934], [2.826479, 6.3e-05, 17.853835], [4e-06, 2.826516, 2.024029], [1e-06, 2.826547, 9.93893], [-2e-06, 2.826578, 17.853831], [2.826512, 3e-05, 5.890868], [2.826509, 6.1e-05, 13.805769], [5.652994, 2.826515, 5.890872], [5.652991, 2.826546, 13.805773], [5.652988, 2.826577, 21.720674], [1.10646, 1.72876, 23.250287], [1.10646, 1.72876, 31.267472], [1.10646, 1.72876, 39.284657], [3.967521, 1.140574, 24.205094], [3.967521, 1.140574, 32.222279], [3.967521, 1.140574, 40.239464], [3.967529, 1.140489, 0.43482], [1.685463, 4.512596, 23.335454], [1.685463, 4.512596, 31.352639], [1.685463, 4.512596, 39.369824], [4.546524, 3.92441, 24.290261], [4.546524, 3.92441, 32.307446], [4.546524, 3.92441, 40.324631], [4.546532, 3.924325, 0.519987], [0.558154, 0.320148, 25.77457], [0.558154, 0.320148, 33.791755], [0.558154, 0.320148, 41.80894], [2.115162, 2.988004, 25.77457], [2.115162, 2.988004, 33.791755], [2.115162, 2.988004, 41.80894], [1.10646, 1.72876, 28.298854], [1.10646, 1.72876, 36.316039], [1.10646, 1.72876, 44.333224], [3.967521, 1.140574, 27.344046], [3.967521, 1.140574, 35.361231], [3.967521, 1.140574, 43.378416], [1.685463, 4.512596, 28.213687], [1.685463, 4.512596, 36.230872], [1.685463, 4.512596, 44.248057], [4.546524, 3.92441, 27.258879], [4.546524, 3.92441, 35.276064], [4.546524, 3.92441, 43.293249], [5.09483, 5.333022, 21.765978], [5.09483, 5.333022, 29.783163], [5.09483, 5.333022, 37.800348], [5.09483, 5.333022, 45.817533], [3.537822, 2.665166, 29.783163], [3.537822, 2.665166, 37.800348], [3.537822, 2.665166, 45.817533], [5.652992, 8.5e-05, 23.770274], [5.652992, 8.5e-05, 31.787459], [5.652992, 8.5e-05, 39.804644], [2.826492, 2.826585, 23.770274], [2.826492, 2.826585, 31.787459], [2.826492, 2.826585, 39.804644], [2.8265, 2.8265, 0.0], [5.652992, 8.5e-05, 27.778866], [5.652992, 8.5e-05, 35.796051], [5.652992, 8.5e-05, 43.813236], [2.826492, 2.826585, 27.778866], [2.826492, 2.826585, 35.796051], [2.826492, 2.826585, 43.813236], [2.876819, 5.392148, 25.77457], [2.876819, 5.392148, 33.791755], [2.876819, 5.392148, 41.80894], [5.563008, 2.540397, 25.77457], [5.563008, 2.540397, 33.791755], [5.563008, 2.540397, 41.80894], [2.776165, 0.261022, 21.765978], [2.776165, 0.261022, 29.783163], [2.776165, 0.261022, 37.800348], [2.776165, 0.261022, 45.817533], [0.089976, 3.112773, 29.783163], [0.089976, 3.112773, 37.800348], [0.089976, 3.112773, 45.817533]]}, "structure_after_relaxing_A": {"symbols": ["O", "O", "O", "O", "O", "O", "O", "O", "O", "O", "O", "O", "O", "O", "O", "O", "O", "O", "O", "O", "O", "O", "O", "O", "O", "O", "O", "O", "O", "O", "O", "O", "O", "Sn", "Sn", "Sn", "Ge", "Ge", "Ge", "Ge", "Ge", "Ge", "Ge", "Ge", "Ba", "Ba", "Ba", "Ba", "Ba", "Ba", "Ba", "Ba", "Ba", "Ba", "Ba", "O", "O", "O", "O", "O", "O", "O", "O", "O", "O", "O", "O", "O", "O", "O", "O", "O", "O", "O", "O", "O", "O", "O", "O", "O", "O", "O", "O", "O", "O", "O", "O", "O", "O", "O", "O", "O", "O", "O", "Sc", "Sc", "Sc", "Sc", "Sc", "Sc", "Sc", "Sc", "Sc", "Sc", "Sc", "Sc", "Sc", "La", "La", "La", "Y", "Y", "Y", "La", "La", "La", "La", "Y", "Y", "Y"], "cell": [[5.653, 0.0, 0.0], [0.0, 5.653, 0.0], [-8e-06, 8.5e-05, 47.821829]], "positions": [[1.135617, 1.663153, -0.48729], [1.472397, 1.472413, 7.914905], [1.469046, 1.482814, 15.826809], [4.176094, 1.476952, 7.914902], [4.174768, 1.48554, 15.839077], [1.565362, 4.453136, 47.384379], [1.4769, 4.17611, 7.9149], [1.469815, 4.178896, 15.820283], [4.180597, 4.180649, 7.914897], [4.173197, 4.178582, 15.839795], [5.826664, -0.010917, 2.056539], [5.652991, 3.8e-05, 9.977298], [5.664636, -0.011059, 17.889488], [2.692621, 2.800511, 2.120418], [2.8265, 2.82654, 9.944947], [2.795309, 2.831362, 17.870631], [1.501272, 1.424435, 4.03063], [1.488066, 1.48812, 11.872347], [1.296479, 1.220642, 19.912009], [4.389599, 1.239664, 3.939608], [4.321611, 1.33143, 11.872352], [4.161141, 1.421516, 19.688831], [1.31938, 4.268197, 4.016141], [1.331381, 4.321663, 11.872351], [1.567349, 4.172389, 19.907154], [4.11952, 4.083861, 3.961946], [4.164925, 4.164973, 11.872356], [4.277343, 4.295937, 19.710876], [0.022254, -0.023764, 5.873335], [0.0, 5.5e-05, 13.767405], [2.808187, 2.808314, 5.908731], [2.826491, 2.826553, 13.799756], [3.00876, 2.704951, 21.585654], [-0.027045, 0.033621, -0.060145], [5.652997, 3.1e-05, 7.914901], [5.639972, 0.004841, 15.832899], [2.826497, 2.826531, 7.914901], [2.828495, 2.833958, 15.810228], [5.783412, 0.084047, 3.969901], [5.652996, 4.6e-05, 11.872352], [5.507727, 0.097711, 19.812594], [2.717703, 2.911533, 3.987341], [2.826496, 2.826546, 11.872352], [2.952484, 2.959565, 19.765917], [2.898068, 5.622898, 2.093334], [2.826482, 3.2e-05, 9.938934], [2.774459, 0.025952, 17.832868], [-0.048917, 2.805505, 2.071706], [1e-06, 2.826547, 9.93893], [0.049498, 2.843533, 17.861509], [2.87103, 0.003944, 5.916002], [2.826509, 6.1e-05, 13.805769], [5.608546, 2.828445, 5.912243], [5.652991, 2.826546, 13.805773], [5.709072, 2.870158, 21.758038], [1.353028, 1.501516, 23.46663], [1.10646, 1.72876, 31.267472], [1.108949, 1.73303, 39.270753], [4.128208, 1.188621, 24.129631], [3.967521, 1.140574, 32.222279], [3.974293, 1.161215, 40.231891], [3.984022, 1.164157, 0.082291], [1.820804, 4.526655, 23.415935], [1.685463, 4.512596, 31.352639], [1.679104, 4.518109, 39.363181], [4.580666, 3.918352, 24.273302], [4.546524, 3.92441, 32.307446], [4.535168, 3.944601, 40.320675], [4.495526, 4.015953, 0.070339], [0.565532, 0.259978, 25.806183], [0.558154, 0.320148, 33.791755], [0.560565, 0.347518, 41.774293], [2.142425, 2.985311, 25.778627], [2.115162, 2.988004, 33.791755], [2.101046, 2.994838, 41.775552], [1.112229, 1.718313, 28.28613], [1.10646, 1.72876, 36.316039], [1.066069, 1.776371, 44.31066], [3.982378, 1.141598, 27.310772], [3.967521, 1.140574, 35.361231], [3.949675, 1.148842, 43.362902], [1.67658, 4.487381, 28.244622], [1.685463, 4.512596, 36.230872], [1.730203, 4.584627, 44.14178], [4.552563, 3.914596, 27.251803], [4.546524, 3.92441, 35.276064], [4.561181, 3.927106, 43.303972], [5.336305, 5.621511, 21.650624], [5.088213, 5.328644, 29.788687], [5.09483, 5.333022, 37.800348], [5.173092, 5.402365, 45.732626], [3.546019, 2.655298, 29.78209], [3.537822, 2.665166, 37.800348], [3.430265, 2.709986, 45.740958], [5.74038, -0.064315, 23.807452], [5.652992, 8.5e-05, 31.787459], [5.650096, 0.013323, 39.78446], [2.82918, 2.788234, 23.807115], [2.826492, 2.826585, 31.787459], [2.822445, 2.833707, 39.786935], [2.86762, 2.863844, -0.034484], [5.658635, -0.01956, 27.783588], [5.652992, 8.5e-05, 35.796051], [5.669781, 0.024354, 43.744315], [2.842627, 2.833022, 27.775634], [2.826492, 2.826585, 35.796051], [2.783052, 2.839706, 43.765279], [2.90781, 5.421704, 25.702256], [2.876819, 5.392148, 33.791755], [2.873298, 5.399753, 41.785722], [5.584745, 2.506375, 25.79], [5.563008, 2.540397, 33.791755], [5.548431, 2.557851, 41.788043], [2.731413, 0.144318, 21.684174], [2.775962, 0.259392, 29.777545], [2.776165, 0.261022, 37.800348], [2.790044, 0.258113, 45.766639], [0.101955, 3.109238, 29.774005], [0.089976, 3.112773, 37.800348], [-0.018796, 3.119309, 45.795979]]}}, "run_times": ["r²SCAN relaxation of a strained layer in the DFT code, 4 runs (20 atoms): 39 to 99 s each on 16 vCPUs (AMD EPYC, Intel Xeon).", "r²SCAN bands and permittivity of a strained layer in the DFT code, 2 runs (20 atoms): 85 to 88 s each on 16 vCPUs (AMD EPYC, Intel Xeon).", "r²SCAN, HSE06, dielectric-dependent hybrid and spin–orbit levels of a strained layer in the DFT code, 2 runs (20 atoms): 72 to 155 s each on 16 vCPUs (AMD EPYC).", "r²SCAN relaxation of the superlattice (120 atoms): 362 s on 16 vCPUs (Intel Xeon)."]}